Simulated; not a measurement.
{"formula": "Ba4SbPO", "space_group": "I4mm", "property": "orbital make-up of the electronic states", "method": {"name": "r²SCAN+rVV10, with Löwdin's projections of the states", "program": "our DFT code", "known_error": "In our tests on 61 crystals, our DFT code and VASP agreed within 0.05 eV on a centre and 1 point on a share nine times in ten, but another choice of orbitals often changes a share by 10 to 60% of itself, and typically moves a centre by 0.1 eV, or by 0.3 for an early metal's d and 0.7 for a metal's p."}, "notes": ["Our DFT code projects the states on free atoms' orbitals, made orthogonal by Löwdin's method, and our own script averages over energy, so counts and shares are approximate.", "A shell's centre is the mean energy of the middle 80% of its filled states, over all its element's atoms, and its marks are the means around their 10% and 90% points. Its count includes its share of the bonds, so a formally empty shell has one too.", "What a shell has below the lowest energy that is counted, as in the 2s bands of N, O and F, is left out, so its count can be short.", "Energies are from the valence-band top, and states are counted down to −12 eV, or −17 for Ba 5p and Sb 5s. A shell may have gaps between its marks, so its centre is a mean and needn't be a level. Weight in a distant band can pull a mark far out, and the centre too.", "The shares of the highest filled and the lowest empty state are means over any states that are degenerate with them. Those within 0.3 eV can differ, since a flatter band nearby can outweigh that state.", "The rest of the states lies in shells that aren't named, such as most elements' outer s, or in no orbital, as between the atoms. Most metals' empty p shells aren't projected on, so their neighbours' counts and shares take in part of that weight.", "The empty d shell of Ba is projected on for the shares, and not for the counts.", "The d shell of Ba is wide enough to take in part of the neighbours' states, so its weight in the filled states can be too high.", "These states are calculated without spin–orbit coupling, which would split Ba 5p and Sb 5p.", "The remaining notes are on the crystal's structure and ground state.", "Without spin–orbit coupling, a narrow gap in r²SCAN+rVV10 of a compound of Sb, Te, Hg or Tl can be too wide as well as too narrow.", "With spin–orbit coupling a gap in r²SCAN+rVV10 is usually too narrow, so it needn't be nearer the real one than the gap without."], "structure": {"cell": {"a": 5.131, "c": 18.069}, "sites": [["Ba", "2a", 0, 0, 0], ["Ba", "2a", 0, 0, 0.3591], ["Ba", "4b", 0, 0.5, 0.1623], ["Sb", "2a", 0, 0, 0.8057], ["P", "2a", 0, 0, 0.536], ["O", "2a", 0, 0, 0.1414]], "relaxed_in": "r²SCAN+rVV10", "starting_structure": "a calculated one from the Alexandria database"}, "values": {"filled_shells": {"Ba 5p": {"electrons_per_atom": 5.9, "centre_eV": -13.24, "lower_mark_eV": -13.7, "upper_mark_eV": -12.5}, "Sb 5s": {"electrons_per_atom": 1.8, "centre_eV": -7.75, "lower_mark_eV": -7.9, "upper_mark_eV": -7.7}, "Sb 5p": {"electrons_per_atom": 4.9, "centre_eV": -0.93, "lower_mark_eV": -1.6, "upper_mark_eV": -0.4}, "P 3p": {"electrons_per_atom": 4.8, "centre_eV": -0.94, "lower_mark_eV": -1.5, "upper_mark_eV": -0.5}, "O 2p": {"electrons_per_atom": 5.3, "centre_eV": -2.94, "lower_mark_eV": -3.6, "upper_mark_eV": -2.2}}, "shares_within_0.3_eV_of_the_valence_band_top_percent": {"Sb 5p": 50, "P 3p": 32, "Ba 5d": 12, "the rest": 5}, "shares_within_0.3_eV_of_the_conduction_band_bottom_percent": {"Ba 5d": 91, "Sb 5p": 3, "P 3p": 2, "the rest": 4}, "shares_of_the_highest_filled_state_percent": {"Sb 5p": 56, "P 3p": 39, "Ba 5d": 1, "the rest": 5}, "shares_of_the_lowest_empty_state_percent": {"Ba 5d": 96, "the rest": 4}}, "ground_state": {"method": "r²SCAN+rVV10", "program": "our DFT code", "energy_above_hull_meV_per_atom": 2, "magnetic_order": "none"}, "notes_on_the_results": {"notes": ["The highest energy at which Ba 5p holds most of the states is −12.22 eV, and the next band begins 3.70 eV above that."]}, "run_times": {"this_property": ["Our DFT code, r²SCAN+rVV10 single point with density of states, 2 runs (7 atoms, 6×6×6 k-mesh, 11×11×11 k-mesh for the density of states): 28 to 35 s each on 16 vCPUs (AMD EPYC).", "Of these, the runs added for the analysis of the shells (methods run: r²SCAN+rVV10) used 9.3 vCPU-minutes.", "Of these, the runs added for the analysis of the band edges (methods run: r²SCAN+rVV10) used 7.5 vCPU-minutes.", "A calculation may also rest on runs that weren't added for it."]}}